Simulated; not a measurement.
{"material": "RhSi", "space_group": "P2_13 (198)", "method": "Plane-wave PAW DFT in our DFT code, on a perfect, fully ordered crystal, which may really be disordered, or stable only at another pressure or temperature. The main method, r²SCAN, relaxed it at 0 K within its space group, and searched its primitive cell for a lower electronic or magnetic state. Its Fermi surface is in r²SCAN, PBEsol, LAK (the meta-GGA of Lebeda, Aschebrock and Kümmel), HSE06 and r²SCAN with spin–orbit coupling, all from that structure and any moments, with no further search. Spin–orbit coupling is left out unless it's named. The interpolated bands were cut into sheets at a row of energies, for a thermal mean at 295 K, and Chambers's formula was summed over the electrons' semiclassical orbits on them, without magnetic breakdown. Except in any section on phonons, the scattering isn't calculated. Every state is assumed to have either the same mean free path λ or the same relaxation time, whose size then cancels from the weak-field Hall coefficient. The Hall tensors for assumed scattering in r²SCAN, PBEsol, LAK, HSE06 and r²SCAN with spin–orbit coupling, at 295 K, and any bands' parts of them, come instead from further runs, in which our own code summed the weak-field limit of Chambers's formula over the sheets' triangles, with no orbits. Those sheets were cut at the usual accuracy. In r²SCAN, LAK and r²SCAN with spin–orbit coupling that sum took a denser row of energies, since its terms change sharply with energy.", "definitions": "The Hall tensor R is that of E = (R B) × J, and is negative for electrons. Its mean is a third of its trace. The Hall density is 1/|eR|, from that mean, and counts the carriers only for a single round pocket. ρλ is the resistivity times an equal path, and its mean is that of the mean conductivity. The Hall mobility is the size of the mean R over the mean resistivity, so in an anisotropic metal it mixes directions. It's left out where the anisotropy is extreme, or puts it above the mobility for every choice of axes. The ballistic conductance is per area of the named plane. x lies along a, y in the plane of a and b, and z at right angles to both.", "tests": "Our tests, as shares of a Hall tensor's largest component (or of 0.5e-10 m³/C, if that is more), for assumed scattering: in the main method, finer meshes and sheets moved about 4,000 metals' tensors at 0 K by a median 0.3%, about one in 100 by over 10%, and the worst by 56%. Our own sum over the triangles stands in for the orbits where the usual sheets failed, where ρλ differs over tenfold between directions, or where the tensors at 0 and 295 K lie very far apart. In PBEsol, VASP with BoltzTraP2 repeated 131 cells of up to 8 atoms within a median 2.5% for equal paths and 5% for equal times, though a tenth were over about 20% off, and the worst 73%. The finer settings moved the mean transverse magnetoresistance at 100 T nm by a median 0.3% of itself and up to 20%, where it's over 0.001%. HSE06's k-mesh is twice as coarse as the others', and neither it nor the phonons' meshes were tested.", "lab_check": "Our Hall coefficients missed their lab check, which was fixed beforehand for equal paths. In 15 nonmagnetic compounds at room temperature, two of them silicides and none an aluminide, the main method's differed from the measured ones by a median 59%, with one sign wrong, and 5 of 14 elements' signs were wrong too. For equal times the compounds' differed by 57%, with no sign wrong. With the phonons' own scattering they differed by 39%, with no sign wrong, in the 14 that gave a value. Most of the measurements are of films or were read off figures, and three doubtful ones were left out. Other studies of three of our worst misses, which we looked for only afterwards, differ from those used by up to tenfold and lie nearer to ours, so these figures may overstate our errors up to twofold.", "series": ["The Rh–Si system: Hall coefficients", "Crystals in P2_13 with 4 Rh and 4 X in the primitive cell: Hall coefficients", "Crystals in P2_13 with 4 Si and 4 X in the primitive cell: Hall coefficients"], "doubts": ["Some of these results are doubtful; see the notes after them."], "with_the_phonons'_scattering": {"method": "The linearised Boltzmann equation was solved at 295 K, at each functional's own 0 K lattice and without spin–orbit coupling, with harmonic phonons and their couplings from density-functional perturbation theory. It leaves out thermal expansion, anharmonicity, defects and all other scattering. The mean free path is ρλ over the resistivity, averaged over three axes.", "by_method": {"r²SCAN": {"Hall_coefficient_1e-10_m3_C": -55.3, "resistivity_uohm_cm": 64.3, "mean_free_path_nm": 11.9, "Hall_mobility_cm2_V_s": 86.0, "cell_lengths_A": [4.683, 4.683, 4.683]}}, "the_resistivity's_lab_check": "This method missed its lab check. At room temperature the main method differed from the measured phonon-limited resistivities of 10 compounds by a factor of 1.6 on average (7 too low). Studies of one compound can differ by 70%. It differed from 16 less certain values, most of which include defects' resistance, by a factor of 1.9 on average (15 too low)."}, "Hall_coefficient_at_295_K_for_assumed_scattering_1e-10_m3_C": {"r²SCAN": {"equal_mean_free_paths": 1.48, "equal_relaxation_times": -44.7}, "PBEsol": {"equal_mean_free_paths": 3.86, "equal_relaxation_times": -41.2}, "LAK": {"equal_mean_free_paths": -1.06, "equal_relaxation_times": -46.3}, "HSE06": {"equal_mean_free_paths": -8.2, "equal_relaxation_times": -71.6}, "r²SCAN with spin–orbit coupling": {"equal_mean_free_paths": -0.453, "equal_relaxation_times": -48.0}}, "its_mean_for_equal_paths": {"sign": "The methods disagree on its sign.", "range_across_methods_1e-10_m3_C": 12.1, "as_percent_of_their_mean_size": 400.0, "equal_times_give_the_opposite_sign_in": ["r²SCAN", "PBEsol"]}, "from_that_mean": {"LAK": {"sign": "as of electrons", "Hall_density_1e22_per_cm3": 5.91, "Hall_density_per_atom": 0.758, "Hall_mobility_for_each_nm_of_path_cm2_V_s": 0.136}, "HSE06": {"sign": "as of electrons", "Hall_density_1e22_per_cm3": 0.762, "Hall_density_per_atom": 0.0978, "Hall_mobility_for_each_nm_of_path_cm2_V_s": 0.877}, "r²SCAN with spin–orbit coupling": {"sign": "as of electrons", "Hall_density_1e22_per_cm3": 13.8, "Hall_density_per_atom": 1.77, "Hall_mobility_for_each_nm_of_path_cm2_V_s": 0.058}}, "by_band_in_r²SCAN_for_equal_paths": {"about": "The bands near the Fermi level, upwards in energy, but for those with next to no part. Two that a screw axis sticks together on a face of the zone count as one.", "bands": [{"percent_of_the_conductivity": 52.1, "part_of_the_mean_Hall_coefficient_1e-10_m3_C": 30.3}, {"percent_of_the_conductivity": 47.9, "part_of_the_mean_Hall_coefficient_1e-10_m3_C": -28.8}]}, "magnetoresistance": {"about": "The rise of the resistivity in a field, in % and to no finer than 0.001, for equal paths. It depends only on the field times the path. A mean is over fields and currents along x, y and z. These values have no lab check.", "transverse_mean": {"r²SCAN": {"100 T nm": 1.7, "1000 T nm": 66.0}, "PBEsol": {"100 T nm": 1.8, "1000 T nm": 67.0}, "LAK": {"100 T nm": 1.6, "1000 T nm": 64.0}, "HSE06": {"100 T nm": 1.8, "1000 T nm": 69.0}, "r²SCAN with spin–orbit coupling": {"100 T nm": 2.1, "1000 T nm": 67.0}}, "longitudinal_mean": {"r²SCAN": {"100 T nm": 0.32, "1000 T nm": 5.7}, "PBEsol": {"100 T nm": 0.35, "1000 T nm": 5.9}, "LAK": {"100 T nm": 0.33, "1000 T nm": 5.9}, "HSE06": {"100 T nm": 0.36, "1000 T nm": 5.5}, "r²SCAN with spin–orbit coupling": {"100 T nm": 0.32, "1000 T nm": 3.9}}}, "Fermi_surface": {"r²SCAN": {"rho_lambda_1e-16_ohm_m2": 76.5, "mean_speed_1e5_m_s": 3.32, "ballistic_conductance_1e15_S_m2": {"(001)": 0.0954, "(110)": 0.098, "(111)": 0.0997}}, "PBEsol": {"rho_lambda_1e-16_ohm_m2": 74.8, "mean_speed_1e5_m_s": 3.16, "ballistic_conductance_1e15_S_m2": {"(001)": 0.0976, "(110)": 0.1, "(111)": 0.102}}, "LAK": {"rho_lambda_1e-16_ohm_m2": 77.5, "mean_speed_1e5_m_s": 3.35, "ballistic_conductance_1e15_S_m2": {"(001)": 0.0942, "(110)": 0.0968, "(111)": 0.0983}}, "HSE06": {"rho_lambda_1e-16_ohm_m2": 93.4, "mean_speed_1e5_m_s": 3.71, "ballistic_conductance_1e15_S_m2": {"(001)": 0.0782, "(110)": 0.0803, "(111)": 0.0812}}, "r²SCAN with spin–orbit coupling": {"rho_lambda_1e-16_ohm_m2": 78.1, "mean_speed_1e5_m_s": 3.3, "ballistic_conductance_1e15_S_m2": {"(001)": 0.0929, "(110)": 0.0961, "(111)": 0.0978}}}, "at_0_K": {"Hall_coefficient_1e-10_m3_C": {"r²SCAN": {"equal_mean_free_paths": -6.61, "equal_relaxation_times": -51.9}, "PBEsol": {"equal_mean_free_paths": -6.44, "equal_relaxation_times": -50.4}, "LAK": {"equal_mean_free_paths": -6.72, "equal_relaxation_times": -51.6}, "HSE06": {"equal_mean_free_paths": -8.3, "equal_relaxation_times": -75.2}, "r²SCAN with spin–orbit coupling": {"equal_mean_free_paths": -7.7, "equal_relaxation_times": -54.5}}, "largest_change_of_a_component_with_finer_meshes_and_sheets_in_r²SCAN": {"equal_mean_free_paths": {"1e-10_m3_C": 0.026, "percent_of_the_largest_component": 0.4}, "equal_relaxation_times": {"1e-10_m3_C": 0.079, "percent_of_the_largest_component": 0.2}}}, "copper_calculated_likewise": {"Hall_coefficient_at_295_K_1e-10_m3_C": {"with_the_phonons'_scattering": {"r²SCAN": -0.399, "PBEsol": -0.389, "RPBE": -0.477}, "equal_mean_free_paths": {"r²SCAN": -0.357, "PBEsol": -0.358, "LAK": -0.35, "HSE06": -0.375}, "equal_relaxation_times": {"r²SCAN": -0.452, "PBEsol": -0.453, "LAK": -0.444, "HSE06": -0.472}}, "transverse_magnetoresistance_at_100_T_nm_percent": {"r²SCAN": 0.027, "PBEsol": 0.027, "LAK": 0.027, "HSE06": 0.028}}, "structure_in_r²SCAN": {"conventional_cell": {"lengths_A": [4.6829, 4.6829, 4.6829], "angles_deg": [90.0, 90.0, 90.0]}, "primitive_vectors_A": [[4.6829, 0.0, 0.0], [0.0, 4.6829, 0.0], [0.0, 0.0, 4.6829]], "fractional_sites": [["Si", 0.158, 0.342, 0.658], ["Si", 0.342, 0.658, 0.158], ["Si", 0.658, 0.158, 0.342], ["Si", 0.842, 0.842, 0.842], ["Rh", 0.8474, 0.6526, 0.3474], ["Rh", 0.6526, 0.3474, 0.8474], ["Rh", 0.3474, 0.8474, 0.6526], ["Rh", 0.1526, 0.1526, 0.1526]]}, "notes_on_the_results": {"doubts": ["The mean Hall coefficient's sign depends on the scattering: r²SCAN's for equal paths is the opposite of that for equal times and the phonons' own scattering in r²SCAN, and so may be wrong.", "In r²SCAN its bands' parts of the mean Hall coefficient for equal paths nearly cancel, so unequal scattering could change even its sign.", "In PBEsol the Hall tensor's terms change sharply with energy, which our row of energies may not resolve, so at 295 K it may be 10% off or more."]}, "run_times": ["r²SCAN relaxation of the crystal, with a search for lower electronic states, in our DFT code (8 atoms): 59 s on 16 vCPUs (AMD EPYC).", "r²SCAN Fermi sheets at 295 K, with their orbits in a magnetic field, in our DFT code (8 atoms): 23 s on 16 vCPUs (AMD EPYC).", "r²SCAN Fermi sheets at 0 K, with their orbits in a magnetic field, in our DFT code, 2 runs (8 atoms): 10 to 23 s each on 16 vCPUs (AMD EPYC).", "PBEsol Fermi sheets at 295 K, with their orbits in a magnetic field, in our DFT code (8 atoms): 21 s on 16 vCPUs (AMD EPYC).", "PBEsol Fermi sheets at 0 K, with their orbits in a magnetic field, in our DFT code (8 atoms): 30 s on 16 vCPUs (Intel Xeon).", "LAK Fermi sheets at 295 K, with their orbits in a magnetic field, in our DFT code (8 atoms): 33 s on 16 vCPUs (AMD EPYC).", "LAK Fermi sheets at 0 K, with their orbits in a magnetic field, in our DFT code (8 atoms): 28 s on 16 vCPUs (Intel Xeon).", "HSE06 Fermi sheets at 295 K, with their orbits in a magnetic field, in our DFT code (8 atoms): 91 s on 16 vCPUs (Intel Xeon).", "HSE06 Fermi sheets at 0 K, with their orbits in a magnetic field, in our DFT code (8 atoms): 46 s on 16 vCPUs (Intel Xeon).", "r²SCAN with spin–orbit coupling Fermi sheets at 295 K, with their orbits in a magnetic field, in our DFT code (8 atoms): 96 s on 16 vCPUs (AMD EPYC).", "r²SCAN with spin–orbit coupling Fermi sheets at 0 K, with their orbits in a magnetic field, in our DFT code (8 atoms): 61 s on 16 vCPUs (Intel Xeon).", "r²SCAN phonons and their Hall coefficient, in our DFT code (8 atoms): 2,314 s on 32 vCPUs (AMD EPYC 9755).", "r²SCAN Fermi sheets at 295 K, for the sum over their triangles, in our DFT code, 2 runs (8 atoms): 32 to 175 s each on 16 vCPUs (AMD EPYC, Intel Xeon).", "PBEsol Fermi sheets at 295 K, for the sum over their triangles, in our DFT code (8 atoms): 44 s on 16 vCPUs (Intel Xeon).", "LAK Fermi sheets at 295 K, for the sum over their triangles, in our DFT code, 2 runs (8 atoms): 72 to 197 s each on 16 vCPUs (Intel Xeon).", "HSE06 Fermi sheets at 295 K, for the sum over their triangles, in our DFT code (8 atoms): 133 s on 16 vCPUs (Intel Xeon).", "r²SCAN with spin–orbit coupling Fermi sheets at 295 K, for the sum over their triangles, in our DFT code, 2 runs (8 atoms): 153 to 546 s each on 16 vCPUs (AMD EPYC, Intel Xeon)."]}